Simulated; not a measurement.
{"title": "The resistivity that dilute Mg adds to Au", "method": "Plane-wave PAW DFT in our DFT code, at 570 eV with a Fermi–Dirac smearing of 0.1 eV. In a small cell of 64 sites, r²SCAN relaxed each defect from one or more shaken starts with no symmetry, and the lowest end was searched for lower electronic and magnetic states in each functional but LAK, which is run without spin, and only where r²SCAN finds no moment. A moment that gains under 0.01 eV is dropped. That form, and up to two within 0.2 eV of it, were then relaxed with their symmetry held in a large cell of 216 sites at the crystal's own lattice, which chose between them. The resistivity is that of a lone defect in the infinite metal, to all orders in the large cell's self-consistent potential (on 4×4×4 k-points), and is averaged over its equivalent sites and orientations. One at.% is one defect for each 100 of the crystal's atoms. PBEsol, RPBE and LAK take the same structure, scaled to their own volume of the crystal. It's the cold, dilute limit, with no phonons, clusters or Kondo effect, and with no spin–orbit coupling unless that is named.", "our tests": "In our r²SCAN tests on about ten symmetric defects in six good metals, a denser mesh or a smearing of 0.04 eV changed the resistivity by at most 2%, and a cell of half the size by at most 4% (or 5% for one very weak scatterer). On 28 impurities' places, about twice as many fresh starts of the same kinds found nothing lower by more than about 0.01 eV, but other kinds of start often did. The functionals' spread is no bound on the error. Where H, B, C, N, O, F, P, S, Cl or Ar stands for a host atom, it was also searched from farther off that site. That found a lower form or pair at about one site in five, as their records say. Other guests had that search only in a few roomy hosts. About 600 of the searched sites also had a wider search in VASP, which led to a still lower form or pair at about 4% of them, so some of the rest probably have one too.", "lab check": "This method passed its lab check on elemental metals. The main method differed from the measured residual resistivities of 67 solutes and vacancies, in 12 elemental metals, by 30% on average, where our limit for passing is 35%. The 6 vacancies were off by a factor of 1.6 on average (5 too high), and the 12 solutes in cobalt by a factor of 1.6 on average (11 too low). The worst was a magnetic solute, too low by a factor of 4.9 in r²SCAN, but within a quarter in three other functionals. The main method differed from 6 less certain values, among them Ru's only two, by a factor of 2.3 on average. We found no measurement for Rh, Ir or a compound.", "host": {"formula": "Au", "structure": "fcc", "space group": "Fm-3m (225)", "a, b and c in r²SCAN, Å": [4.124, 4.124, 4.124]}, "defects": [{"defect": "Mg on the Au site", "the added resistivity in the dilute limit, in µΩ·cm per at.%, as a mean over directions": {"r²SCAN": 1.32, "PBEsol": 1.3, "RPBE": 1.22, "LAK": 1.32}, "the methods' range, as % of their mean": 8, "that resistivity from the small cell, in r²SCAN": {"relaxed": 1.31, "with the host's atoms left on their sites": 1.21, "relaxed, with spin–orbit coupling": 1.51}, "the relaxed defect, in r²SCAN": {"nearest atoms' distances from it, Å (and those of their sites in the perfect crystal)": ["12 Au at 2.89 (2.92)"], "largest move of a host atom, Å": 0.03, "swelling of the crystal at a fixed number of sites, Å³, from the stress": -1.1, "Bader charge, e": 1.66}, "search": {"starts": 1}, "doubts": ["Some of these results are doubtful; see the notes after them."], "notes_on_the_results": {"doubts": ["Spin–orbit coupling, which these values lack, raises the small cell's by 15%."]}}], "series": ["The resistivity of Mg in place of an atom in conductors for wiring", "The resistivity of foreign atoms on the Au site of Au"], "structures, in r²SCAN": {"crystal": {"primitive vectors, Å": [[0.0, 2.0622, 2.0622], [2.0622, 0.0, 2.0622], [2.0622, 2.0622, 0.0]], "atoms, Å": ["Au 0 0 0"], "supercell, in primitive vectors": [[6, 0, 0], [0, 6, 0], [0, 0, 6]]}, "Mg on the Au site": {"place in the crystal, Å": [0.0, 0.0, 0.0], "nearest atoms, from there": ["Mg 0 0 0", "Au 2.042 2.042 0", "Au -2.042 -2.042 0", "Au 2.042 0 2.042", "Au 0 -2.042 2.042", "Au -2.042 0 -2.042", "Au 0 2.042 -2.042", "Au 0 2.042 2.042", "Au -2.042 0 2.042", "Au -2.042 2.042 0", "Au 0 -2.042 -2.042", "Au 2.042 0 -2.042", "Au 2.042 -2.042 0", "Au 0 0 4.125", "Au 0 4.125 0", "Au -4.125 0 0", "Au 4.125 0 0", "Au 0 -4.125 0", "Au 0 0 -4.125"]}}, "run_times": ["r²SCAN relaxation of the perfect crystal in our DFT code (1 atoms): 6 s on 8 vCPUs (AMD EPYC).", "r²SCAN relaxations from several starts, without symmetry, in our DFT code (64 atoms): 801 s on 16 vCPUs (Intel Xeon 6975P-C).", "r²SCAN search for lower electronic states in our DFT code (64 atoms): 826 s on 16 vCPUs (Intel Xeon 6975P-C).", "PBEsol stresses of the perfect crystal, for its volume, in our DFT code (1 atoms): 8 s on 8 vCPUs (AMD EPYC).", "PBEsol search for lower electronic states in our DFT code (64 atoms): 284 s on 16 vCPUs (AMD EPYC 9755).", "RPBE stresses of the perfect crystal, for its volume, in our DFT code (1 atoms): 7 s on 8 vCPUs (AMD EPYC).", "RPBE search for lower electronic states in our DFT code (64 atoms): 258 s on 16 vCPUs (Intel Xeon).", "r²SCAN relaxation in our DFT code (216 atoms): 195 s on 16 vCPUs (Intel Xeon 6975P-C).", "r²SCAN residual resistivity in our DFT code, in which at least one calculation stopped for want of memory: 612 s on 16 vCPUs (Intel Xeon).", "r²SCAN residual resistivity in our DFT code (216 atoms): 30 s on one H100.", "PBEsol residual resistivity in our DFT code, in which at least one calculation stopped for want of memory: 469 s on 16 vCPUs (Intel Xeon 6975P-C).", "PBEsol residual resistivity in our DFT code (216 atoms): 22 s on one H100.", "RPBE residual resistivity in our DFT code, in which at least one calculation stopped for want of memory: 466 s on 16 vCPUs (Intel Xeon).", "RPBE residual resistivity in our DFT code (216 atoms): 26 s on one H100.", "LAK stresses of the perfect crystal, for its volume, in our DFT code (1 atoms): 8 s on 8 vCPUs (AMD EPYC).", "LAK residual resistivity in our DFT code, in which at least one calculation stopped for want of memory: 402 s on 16 vCPUs (Intel Xeon 6975P-C).", "LAK residual resistivity in our DFT code (216 atoms): 29 s on one H100.", "r²SCAN residual resistivity in our DFT code, 2 runs (64 atoms): 33 to 102 s each on 16 vCPUs (AMD EPYC, Intel Xeon).", "r²SCAN+SOC residual resistivity in our DFT code (64 atoms): 520 s on 16 vCPUs (AMD EPYC 9755).", "r²SCAN single point on the perfect supercell in our DFT code, 2 runs (64 to 216 atoms): 9 to 58 s each on 16 vCPUs (AMD EPYC).", "PBEsol single point on the perfect supercell in our DFT code (216 atoms): 45 s on 16 vCPUs (AMD EPYC).", "RPBE single point on the perfect supercell in our DFT code (216 atoms): 45 s on 16 vCPUs (AMD EPYC).", "r²SCAN stresses of the perfect crystal, for its volume, in our DFT code (1 atoms): 6 s on 8 vCPUs (AMD EPYC)."]}